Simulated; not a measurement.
{"material": "amorphous Hf₀.₇Mg₀.₃O₁.₇ on monolayer WSe₂", "family": "amorphous insulators on monolayer channels", "design": {"channel": "WSe2", "host": "Hf", "guest": "Mg", "share": 0.3, "nitrogen": 0}, "what": "one cell of amorphous Hf₀.₇Mg₀.₃O₁.₇", "formula": "Hf28Mg12O68", "method": "Quenched from the melt with the learned potential PET-MAD, which also gave the vibrations, and relaxed with its cell in r²SCAN (our DFT code). The gap with vibrations is from one snapshot, so its difference from the gap at rest is noisy. A gap is at Γ. It passes over one filled level for every 20 anions, and up to as many empty ones that are spread over fewer than ten atoms. The optical permittivity is from r²SCAN in VASP.", "check_against_measurements": {"summary": "This method failed its check, against 20 barriers for holes by photoemission on MoS₂ and WS₂ of one or more layers. A change of insulator was 1.31 eV off (root mean square), where 0.5 was allowed and predicting no change gives 1.28. The values were 1.0 eV off, and the worst, one each of TiO₂ and ZnO, 2.5 eV. Three changes of channel on silica were 0.95 eV off, against 0.57. Six conduction edges by internal photoemission were from 0.4 eV too low to 1.4 eV too high. These figures are from before hydrogen was tethered to the anions in the melt. The channel's gap, which the barrier for electrons subtracts, is unchecked, as are the density, the permittivity and the bonds.", "properties": {}}, "caveats": ["By our own rule, a cell is partly crystallised if its cations' strongest Bragg peak is over half a perfect crystal's. Glassy ones have 0.15 to 0.4 of it, and some lie between.", "The hybrid's gaps of these glasses can miss those of real films by about 2 eV either way. Silica's is 9.9 eV against a measured 8.9 (Afanas'ev and Stesmans, 2000)."], "quench_ps": 14.4, "partly_crystallised": false, "density_g_cm3": 7.942, "optical_permittivity_zz": 3.899, "gap_ev": {"r2scan": 4.768, "hse06": 5.86, "dielectric_dependent_pbe0": 6.678, "dielectric_dependent_pbe0_with_vibrations": 6.276}, "cations": {"Hf": {"anions_around": 6.393, "median_bond_angstrom": 2.1}, "Mg": {"anions_around": 5.333, "median_bond_angstrom": 2.053}}, "largest_force_left_ev_angstrom": 0.036, "structure_from_learned_potential": {"lattice_angstrom": [[11.036, 0.0, 0.0], [0.0, 11.036, 0.0], [0.0, 0.0, 11.036]], "sites_fractional": [["O", 0.5916, 0.1725, 0.9489], ["Hf", 0.2868, 0.3154, 0.1258], ["O", 0.1149, 0.292, 0.0146], ["O", 0.6495, 0.4149, 0.0258], ["Hf", 0.7257, 0.5713, 0.0776], ["Hf", 0.4658, 0.5882, 0.6579], ["O", 0.4631, 0.294, 0.7597], ["O", 0.3032, 0.5535, 0.764], ["Hf", 0.6252, 0.7328, 0.8467], ["O", 0.559, 0.3554, 0.3821], ["O", 0.6887, 0.3129, 0.7993], ["Mg", 0.8101, 0.7919, 0.3431], ["Hf", 0.9292, 0.5595, 0.8336], ["O", 0.881, 0.5066, 0.1336], ["O", 0.6554, 0.1964, 0.5824], ["O", 0.0108, 0.3567, 0.2868], ["Hf", 0.9645, 0.3426, 0.1188], ["Hf", 0.5423, 0.1512, 0.4329], ["O", 0.5193, 0.9792, 0.5], ["O", 0.7208, 0.8702, 0.9252], ["O", 0.4739, 0.2843, 0.1306], ["O", 0.4948, 0.9488, 0.083], ["O", 0.2331, 0.9317, 0.0251], ["O", 0.6056, 0.7334, 0.6673], ["O", 0.2719, 0.6824, 0.0047], ["Hf", 0.554, 0.1173, 0.1259], ["Mg", 0.0155, 0.287, 0.8487], ["O", 0.6416, 0.5389, 0.2422], ["O", 0.2003, 0.8217, 0.8033], ["O", 0.1929, 0.2907, 0.6617], ["O", 0.1984, 0.7079, 0.3646], ["O", 0.5365, 0.5576, 0.8284], ["O", 0.5748, 0.7052, 0.0429], ["Hf", 0.5869, 0.1442, 0.765], ["Mg", 0.5143, 0.672, 0.256], ["Mg", 0.7642, 0.2704, 0.9579], ["O", 0.4303, 0.0809, 0.2787], ["O", 0.9969, 0.9477, 0.9932], ["O", 0.7242, 0.0296, 0.7419], ["O", 0.6497, 0.1586, 0.2805], ["Mg", 0.8018, 0.0573, 0.5708], ["O", 0.9273, 0.2546, 0.6453], ["Hf", 0.3485, 0.8909, 0.7145], ["Mg", 0.3496, 0.2133, 0.6614], ["O", 0.0549, 0.4635, 0.507], ["O", 0.0038, 0.802, 0.5086], ["O", 0.1969, 0.975, 0.3176], ["O", 0.8946, 0.1487, 0.9106], ["Hf", 0.2471, 0.6433, 0.1982], ["Hf", 0.1077, 0.0964, 0.0132], ["O", 0.1227, 0.1327, 0.8318], ["Mg", 0.4075, 0.7973, 0.0094], ["Hf", 0.0864, 0.1269, 0.6515], ["Hf", 0.1794, 0.4712, 0.6447], ["O", 0.2665, 0.1338, 0.1068], ["O", 0.3526, 0.413, 0.9703], ["Hf", 0.5186, 0.3884, 0.9009], ["Mg", 0.3388, 0.6564, 0.4467], ["O", 0.7604, 0.9046, 0.4901], ["Hf", 0.9403, 0.6117, 0.5096], ["O", 0.7262, 0.0259, 0.1159], ["O", 0.8122, 0.4143, 0.4624], ["Hf", 0.3227, 0.9651, 0.1883], ["Mg", 0.6281, 0.3499, 0.2112], ["O", 0.3741, 0.7835, 0.1961], ["O", 0.9578, 0.6742, 0.3341], ["O", 0.3827, 0.2135, 0.4895], ["Hf", 0.1074, 0.805, 0.9665], ["Hf", 0.6072, 0.8244, 0.4965], ["O", 0.1833, 0.4883, 0.1197], ["O", 0.8044, 0.7362, 0.1405], ["Hf", 0.844, 0.0998, 0.2423], ["O", 0.8976, 0.4008, 0.9225], ["O", 0.3753, 0.5533, 0.2867], ["O", 0.7979, 0.2677, 0.1413], ["Hf", 0.2142, 0.5254, 0.9307], ["Hf", 0.0687, 0.8399, 0.337], ["Mg", 0.9631, 0.6533, 0.1595], ["Hf", 0.0608, 0.8335, 0.6773], ["Hf", 0.9725, 0.2997, 0.4447], ["Hf", 0.655, 0.5124, 0.4289], ["O", 0.3363, 0.5012, 0.5408], ["O", 0.3718, 0.7521, 0.601], ["O", 0.0984, 0.7672, 0.1588], ["O", 0.9551, 0.8035, 0.8216], ["Hf", 0.672, 0.8556, 0.1122], ["O", 0.0914, 0.4508, 0.8091], ["O", 0.6285, 0.8154, 0.2935], ["Hf", 0.7606, 0.3587, 0.6428], ["O", 0.0568, 0.6402, 0.6656], ["O", 0.0461, 0.6279, 0.9645], ["O", 0.9152, 0.93, 0.2835], ["O", 0.8535, 0.5169, 0.6725], ["Hf", 0.8615, 0.9787, 0.8562], ["O", 0.9981, 0.1453, 0.1566], ["O", 0.5217, 0.6505, 0.4492], ["O", 0.266, 0.3079, 0.2986], ["O", 0.8586, 0.1558, 0.4158], ["Mg", 0.382, 0.3928, 0.3975], ["O", 0.1007, 0.1715, 0.4742], ["O", 0.9537, 0.9961, 0.6819], ["Mg", 0.2496, 0.1499, 0.3792], ["O", 0.6058, 0.4713, 0.6031], ["O", 0.4583, 0.8192, 0.8432], ["O", 0.1918, 0.9733, 0.6283], ["O", 0.4267, 0.0582, 0.7271], ["O", 0.7697, 0.6234, 0.9012], ["O", 0.7644, 0.6598, 0.4677]]}, "structure_after_r2scan": {"lattice_angstrom": [[11.041, 0.162, 0.169], [0.162, 10.783, 0.234], [0.169, 0.234, 11.209]], "sites_fractional": [["O", 0.5804, 0.1873, 0.9553], ["Hf", 0.2832, 0.3131, 0.1455], ["O", 0.1131, 0.2964, 0.0117], ["O", 0.6426, 0.4201, 0.0306], ["Hf", 0.7341, 0.5696, 0.0678], ["Hf", 0.4576, 0.5762, 0.6675], ["O", 0.4682, 0.3135, 0.7586], ["O", 0.2991, 0.5363, 0.7715], ["Hf", 0.6192, 0.7364, 0.8398], ["O", 0.5712, 0.3662, 0.3858], ["O", 0.6938, 0.3196, 0.802], ["Mg", 0.8051, 0.7694, 0.3065], ["Hf", 0.9345, 0.5782, 0.8259], ["O", 0.8807, 0.5043, 0.1445], ["O", 0.6542, 0.205, 0.5878], ["O", 0.0228, 0.3456, 0.2754], ["Hf", 0.9596, 0.338, 0.1169], ["Hf", 0.5593, 0.1171, 0.453], ["O", 0.4704, 0.9421, 0.5247], ["O", 0.7194, 0.8748, 0.9172], ["O", 0.4706, 0.2883, 0.152], ["O", 0.4928, 0.9555, 0.0801], ["O", 0.2374, 0.9293, 0.0241], ["O", 0.5993, 0.7372, 0.6619], ["O", 0.2747, 0.6707, 0.0019], ["Hf", 0.5498, 0.1188, 0.1397], ["Mg", 0.0037, 0.2887, 0.8532], ["O", 0.6517, 0.5488, 0.2385], ["O", 0.204, 0.8225, 0.7975], ["O", 0.1976, 0.2889, 0.6607], ["O", 0.1978, 0.6981, 0.3644], ["O", 0.5334, 0.5622, 0.8332], ["O", 0.5756, 0.7077, 0.0364], ["Hf", 0.5908, 0.1517, 0.7725], ["Mg", 0.5147, 0.674, 0.2484], ["Mg", 0.7599, 0.2755, 0.9634], ["O", 0.4294, 0.0624, 0.2871], ["O", 0.0036, 0.9443, 0.9795], ["O", 0.7307, 0.0371, 0.7414], ["O", 0.6448, 0.1512, 0.2922], ["Mg", 0.8088, 0.0784, 0.5747], ["O", 0.924, 0.2522, 0.6386], ["Hf", 0.3662, 0.8981, 0.6873], ["Mg", 0.3628, 0.2275, 0.6609], ["O", 0.0598, 0.4645, 0.5065], ["O", 0.0044, 0.803, 0.5075], ["O", 0.1925, 0.9677, 0.3192], ["O", 0.8837, 0.1509, 0.9066], ["Hf", 0.2503, 0.6362, 0.1997], ["Hf", 0.112, 0.0933, 0.0121], ["O", 0.1167, 0.1351, 0.834], ["Mg", 0.4014, 0.8027, 0.0021], ["Hf", 0.0916, 0.1323, 0.6535], ["Hf", 0.179, 0.4722, 0.6453], ["O", 0.2642, 0.1327, 0.1117], ["O", 0.3496, 0.3997, 0.9805], ["Hf", 0.5155, 0.3862, 0.9103], ["Mg", 0.3402, 0.6493, 0.4474], ["O", 0.6988, 0.9754, 0.4814], ["Hf", 0.938, 0.6126, 0.5102], ["O", 0.7224, 0.0305, 0.1175], ["O", 0.8236, 0.4358, 0.4635], ["Hf", 0.3213, 0.9618, 0.1909], ["Mg", 0.6252, 0.3566, 0.2154], ["O", 0.3729, 0.7779, 0.1878], ["O", 0.9573, 0.6657, 0.3318], ["O", 0.3999, 0.201, 0.4947], ["Hf", 0.1204, 0.8004, 0.9606], ["Hf", 0.6085, 0.8165, 0.4906], ["O", 0.1808, 0.484, 0.1284], ["O", 0.8094, 0.7385, 0.128], ["Hf", 0.8358, 0.0969, 0.249], ["O", 0.8923, 0.4108, 0.9343], ["O", 0.3804, 0.5438, 0.2863], ["O", 0.7905, 0.2686, 0.1468], ["Hf", 0.2066, 0.5095, 0.9355], ["Hf", 0.0648, 0.8338, 0.3343], ["Mg", 0.9719, 0.6464, 0.1548], ["Hf", 0.0712, 0.8312, 0.6726], ["Hf", 0.9807, 0.3046, 0.4375], ["Hf", 0.6565, 0.517, 0.4234], ["O", 0.3422, 0.4881, 0.5463], ["O", 0.3578, 0.7301, 0.6084], ["O", 0.1015, 0.7649, 0.1583], ["O", 0.9561, 0.7901, 0.8124], ["Hf", 0.6687, 0.8591, 0.0977], ["O", 0.0853, 0.4485, 0.8084], ["O", 0.6294, 0.8204, 0.2824], ["Hf", 0.7614, 0.3674, 0.6437], ["O", 0.0598, 0.6371, 0.6626], ["O", 0.0462, 0.6241, 0.9673], ["O", 0.904, 0.9221, 0.289], ["O", 0.8544, 0.5249, 0.6746], ["Hf", 0.8658, 0.9786, 0.8525], ["O", 0.9891, 0.1351, 0.147], ["O", 0.52, 0.6579, 0.4361], ["O", 0.2704, 0.2984, 0.3146], ["O", 0.8643, 0.1652, 0.4106], ["Mg", 0.3923, 0.3795, 0.4022], ["O", 0.1067, 0.173, 0.4777], ["O", 0.9611, 0.995, 0.6808], ["Mg", 0.2647, 0.1331, 0.3964], ["O", 0.6109, 0.4796, 0.6], ["O", 0.456, 0.8291, 0.8363], ["O", 0.2027, 0.9782, 0.6235], ["O", 0.4386, 0.0688, 0.7281], ["O", 0.7692, 0.6295, 0.8936], ["O", 0.7603, 0.6867, 0.4668]]}, "run_times": ["r²SCAN and HSE06 on the channel in our DFT code, 2 runs (3 to 12 atoms): 24 to 45 s each on 16 vCPUs (AMD EPYC, Intel Xeon).", "melt, quench and vibrations of the glass with PET-MAD, 6 runs (108 atoms): 838 to 2,374 s each on 4 vCPUs (AMD EPYC, Intel Xeon).", "r²SCAN relaxation of the glass in our DFT code, 6 runs (108 atoms): 96 to 877 s each on 16 vCPUs (AMD EPYC).", "levels of the glass in our DFT code, once with HSE06 and twice with dielectric-dependent PBE0, 6 runs (108 atoms): 447 to 866 s each on 16 vCPUs (AMD EPYC).", "melt and quench of the film with PET-MAD, 16 runs (139 atoms): 1,595 to 2,445 s each on 4 vCPUs (AMD EPYC).", "relaxation of the sheet on the film with PET-MAD and D3, 16 runs (175 atoms): 423 to 785 s each on 4 vCPUs (AMD EPYC).", "r²SCAN+rVV10 relaxation of the stack in our DFT code, 16 runs (175 atoms): 116 to 274 s each on 16 vCPUs (AMD EPYC, Intel Xeon)."]}